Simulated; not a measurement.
{"formula": "Ti4InBiN2", "space_group": "P-6m2", "property": "relaxed structure and formation energy", "method": {"name": "r²SCAN", "program": "dft", "known_error": "On compounds other than oxides and halides in our tests, it missed measured formation enthalpies by 0.06 eV per atom and volumes by 1.6% on average. Its competing phases and elements may have used any of our builds. Put on one zero, their energies agreed within 0.13 meV per atom in nine of ten, but about one magnetic run in fifty ended in another state."}, "notes": ["A learned potential took the relaxation's first steps, and DFT finished it. No distortion of lower symmetry was looked for, except any that an order of spins or orbitals brings, so the crystal may be unstable against one.", "The values with spin–orbit coupling rest on a further run, with no atom moved. All the others leave it out.", "The hull is built from a list of measured and predicted phases of these elements, in the same method. Most of those were relaxed by a learned potential and then loosely by DFT, which in a few left the potential's cell as it was.", "In our tests the cohesive energies of 22 transition metals missed by 0.4 eV per atom on average, and a compound carries its elements' errors in proportion.", "Without spin–orbit coupling, which lowers free atoms of Tl, Pb, Bi and Po, the cohesive energy is too high.", "The states at the Fermi level are averaged over about 0.1 eV.", "A label such as Ti1 counts that element's sites, in the structure's order.", "Our list of phases has no other structure of this formula, so none was compared."], "values": {"formation_energy_eV_per_atom": -1.053, "energy_above_hull_meV_per_atom": 110, "cohesive_energy_eV_per_atom": 5.18, "band_gap_eV": 0.0, "states_at_fermi_level_per_eV_per_atom": 0.61, "unenhanced_sommerfeld_coefficient_mJ_per_K2_per_mol_of_atoms": 1.43, "density_g_per_cm3": 7.52, "volume_Å3_per_atom": 15.0, "magnetic_order": "none", "formation_energy_with_spin_orbit_eV_per_atom": -1.044, "band_gap_with_spin_orbit_eV": 0.0, "states_at_fermi_level_with_spin_orbit_per_eV_per_atom": 0.63, "dimensions_of_bonding": 3, "is_polar": false, "nearest_neighbours_Å": {"Ti–N": 2.11, "Ti–Bi": 2.97, "Ti–In": 3.02}, "neighbours": {"Ti1": "3 N at 2.11 Å, 9 Ti (3 at 2.74 and 6 at 3.21 Å) and 3 Bi at 2.97 Å", "Ti2": "3 N at 2.11 Å, 9 Ti (3 at 2.74 and 6 at 3.21 Å) and 3 In at 3.02 Å", "In": "6 Ti at 3.02 Å and 6 In at 3.21 Å [anticuboctahedron]", "Bi": "6 Ti at 2.97 Å and 6 Bi at 3.21 Å [anticuboctahedron]", "N": "6 Ti at 2.11 Å [NTi₆ octahedron, angles 81 to 99°]"}, "lowest_mixture_of_other_formulas": [{"formula": "Ti2InN", "space_group": "P6_3/mmc", "share_of_atoms": 0.5, "formation_energy_eV_per_atom": -1.21, "structure_is_from": "the Materials Project"}, {"formula": "Ti6N5", "space_group": "C2/m", "share_of_atoms": 0.275, "formation_energy_eV_per_atom": -1.854, "structure_is_from": "Alexandria"}, {"formula": "Ti8Bi9", "space_group": "P4/nmm", "share_of_atoms": 0.182, "formation_energy_eV_per_atom": -0.227, "structure_is_from": "the Materials Project"}, {"formula": "TiBi2", "space_group": "I4/mcm", "share_of_atoms": 0.043, "formation_energy_eV_per_atom": -0.164, "structure_is_by_analogy": true}], "energy_above_that_mixture_meV_per_atom": 110}, "structure": {"cell": {"a": 3.212, "c": 13.424}, "sites": [["Ti", "2g", 0, 0, 0.3275], ["Ti", "2h", "1/3", "2/3", 0.1776], ["In", "1a", 0, 0, 0], ["Bi", "1d", "1/3", "2/3", 0.5], ["N", "2i", "2/3", "1/3", 0.2525]], "relaxed_in": "r²SCAN", "before_relaxation": {"source": "a calculated one from the Open Quantum Materials Database", "space_group": "P-6m2", "cell": {"a": 3.218, "c": 13.509}, "sites": [["Ti", "2g", 0, 0, 0.3247], ["Ti", "2h", "1/3", "2/3", 0.1757], ["In", "1a", 0, 0, 0], ["Bi", "1d", "1/3", "2/3", 0.5], ["N", "2i", "2/3", "1/3", 0.2505]]}}, "notes_on_the_results": {"notes": ["Through its 3 N, each Ti shares edges with 3 Ti, and corners with 9 Ti (Ti–N–Ti 99 to 180°). That count leaves out In and Bi.", "The formation energy is relative to ω-Ti (lower in r²SCAN than its usual form), tetragonal In, rhombohedral Bi and N₂ molecules.", "No lower state came from starting with parallel or opposed spins."]}, "run_times": {"relaxation_and_ground_state": ["The learned potential PET-MAD, first guess at the structure, which DFT may not use (8 atoms): 14 s on 4 vCPUs (AMD EPYC).", "r²SCAN single point, 11 runs (8 atoms): from 7 s (363 k-points, light settings) to 17 s (900 k-points) on 4 vCPUs (AMD EPYC), summing to 2.2 min.", "r²SCAN single point, 2 runs (16 atoms, spin-polarised, light settings): 16 s (216 k-points) and 17 s (288 k-points) on 16 vCPUs (AMD EPYC).", "r²SCAN relaxation (8 atoms, 432 k-points, 6 steps): 26 s on 4 vCPUs (AMD EPYC).", "r²SCAN relaxation (8 atoms, 900 k-points, 3 steps): 9 s on 16 vCPUs (AMD EPYC).", "r²SCAN single point with band energies (8 atoms, 432 k-points, bands at 150 k-points): 31 s on 4 vCPUs (AMD EPYC).", "r²SCAN single point with density of states (8 atoms, 243 k-points, 1,944-point k-mesh for the density of states): 17 s on 4 vCPUs (AMD EPYC).", "r²SCAN+SOC single point with density of states (8 atoms, 243 k-points, 1,944-point k-mesh for the density of states): 19 s on 16 vCPUs (AMD EPYC).", "Together these used 31 vCPU-minutes."]}}